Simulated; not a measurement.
{"formula": "TiTe", "space_group": "P-6m2", "property": "band gap", "method": {"name": "HSE06, without phonons or spin–orbit coupling, but for the values that name the coupling", "program": "dft", "known_error": "In our tests HSE06 closed several narrow gaps, of up to 0.3 eV, and an optical one of 0.75 eV. A zero can also be false where the real crystal has a lower symmetry."}, "notes": ["The calculation keeps the crystal's symmetry, so it could miss a gap that needs orbitals or charges to order, or atoms to pair."], "caution": "The crystal's structure or ground state is in some doubt; see the notes after the results.", "structure": {"cell": {"a": 3.673, "c": 3.636}, "sites": [["Ti", "1a", 0, 0, 0], ["Te", "1d", "1/3", "2/3", 0.5]], "relaxed_in": "r²SCAN", "starting_structure": "a calculated one from the Open Quantum Materials Database"}, "values": {"band_gap_eV": 0.0, "band_gap_with_spin_orbit_eV": 0.0}, "ground_state": {"method": "r²SCAN", "program": "dft", "energy_above_hull_meV_per_atom": 111, "band_gap_eV": 0.0, "band_gap_with_spin_orbit_eV": 0.0, "magnetic_order": "none"}, "notes_on_the_results": {"notes": ["The valence and conduction bands overlap, by at least 0.26 eV.", "When HSE06 is made self-consistent with spin–orbit coupling, any gap is still under 0.05 eV.", "The remaining notes are on the crystal's structure and ground state.", "Another structure of this formula, one built by analogy with a form of ZrTe, in space group Pnma, lies 68 meV per atom below the crystal."]}, "run_times": {"this_property": ["HSE06 single point with band energies (2 atoms, 8×8×8 k-mesh, bands at 7 k-points): 11 s on 16 vCPUs (AMD EPYC).", "HSE06 single point (2 atoms, 8×8×8 k-mesh): 9 s on 16 vCPUs (AMD EPYC).", "HSE06+SOC single point with band energies (2 atoms, 8×8×8 k-mesh, bands at 3 k-points): 95 s on 16 vCPUs (AMD EPYC).", "Together these used 31 vCPU-minutes."]}}